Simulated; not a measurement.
{"material": "amorphous SiO₂/largely crystalline HfO₂ with an oxide layer of 75% Ac and 25% Pm", "family": "dipole layers between amorphous silica and largely crystalline hafnia", "design": {"dopant": "Ac", "codopant": "Pm", "share": 25}, "added_cations_1e14_per_cm2": {"Ac": 5.44, "Pm": 1.81}, "method": "Learned potentials made this structure. NEP89 quenched the two films, and PET-MAD relaxed them, and then, with every mass set to 25 u, melted the middle of the stack at 5000 K, held it at 3200 K for 4.5 ps, cooled it to 1400 K in 9 ps and then to 100 K, and relaxed it. r²SCAN in our DFT code at 500 eV (PAW, Γ point, dipole correction) then relaxed it for up to 12 steps, towards 0.12 eV/Å. Atoms tagged 0 stayed where the potentials put them, and those tagged 2 moved as one body. The undoped stacks' and crystalline oxides' values were calculated beforehand in our DFT code, with the same PAW files. A threshold shift is the vacuum step of a blank, which is the same stack with a layer of HfO₂, less this stack's. The learned potential is poor for open 4f shells, so it melted La in place of Pm, and only the DFT relaxation tells the two apart. There Pm is trivalent, with its 4f electrons held in the core, so their levels are left out of the gap.", "check_against_measurements": "This method missed its check: for six elements, differences between mean shifts were 0.32 V off, where 0.25 was allowed and predicting no change gives 0.44. That supports a large change's direction, and not its size. The other quantities are unchecked. No measured shift was compared for Ac. No measured shift was compared for Pm.", "limits": "There is no silicon channel, gate metal or fixed charge, and the layer was put at the interface by hand. The potentials have no explicit long-range electrostatics. PET-MAD's energies favour large dipoles more than r²SCAN's do, so it probably exaggerates differences between layers. The slab's free faces can set its gap. The melt's height is fixed by an assumed volume for each oxide, which the added thickness mostly repeats.", "note": "This is one small glass. Its step scatters from glass to glass by 0.6 to 1.2 V, depending on the layer, so only the mean of many is a prediction. A state's shares are as our DFT code divides it among the atoms, and another division would give other shares.", "caution": "Some of these results are doubtful; see the notes after them.", "zero_of_the_shifts": "The blank only adds HfO₂ to HfO₂, which should shift nothing, yet its vacuum step lies 0.26 ± 0.05 V from that of the stack with no layer, for an unknown cause. So the zero of these shifts is unsure by about that much, and those from the blank were mostly more negative than the measured ones.", "threshold_shift_of_all_cells_V": {"mean": -0.536, "standard_error": 0.059, "cells": 127, "mean_from_the_stack_with_no_layer": -0.267}, "r2SCAN": {"vacuum_step_hafnia_less_silica_eV": -0.758, "slab_gap_eV": 4.357, "highest_filled_state_shares": {"O": 0.95, "Si": 0.0, "Hf": 0.04, "Ac": 0.0, "Pm": 0.0}, "lowest_empty_state_shares": {"O": 0.64, "Si": 0.07, "Hf": 0.1, "Ac": 0.16, "Pm": 0.02}, "threshold_shift_V": -0.519, "largest_force_left_eV_per_angstrom": 0.058, "dopants": {"Ac": {"effective_coordination_number": 6.01, "oxygen_bond_angstrom": 2.558, "share_of_its_oxygens_on_Si": 0.54, "share_of_its_oxygens_on_Hf": 0.54}, "Pm": {"effective_coordination_number": 5.92, "oxygen_bond_angstrom": 2.393, "share_of_its_oxygens_on_Si": 0.55, "share_of_its_oxygens_on_Hf": 0.55}}, "Si_O_Si_bridges": 38, "oxygens_on_one_Si": 20, "O_O_bonds": 0}, "structure_from_the_learned_potentials": {"cell_angstrom": [10.5, 10.5, 30.0], "elements": "O O O O O O Si O Si Si Si O O O O O Si Si Si O O O O O O Si Si Si O O O Si O O O O Si O O O O Si O O O O Si Si O O Si Si O O Si O O O O O Si Si Si Si O O O Si O O O Si O O Hf O O Hf Hf Hf O O O Hf O O O O Hf O O O Hf O O Hf O O O O Hf O Hf O O Hf O O O O O O Hf Hf Hf O Hf Hf O O O Hf Hf O Hf O O O Hf O Hf O O O O O O O O Hf Hf O O Hf O O Ac O Ac Pm O O O O Ac O O Ac Pm O O O Ac Ac", "tags": "01000110010010111010110110011101111010000110111101110000110000011010101022221112112112212212212122211122122221112211111112221112121121212122221111111111111111111111", "positions_angstrom": [[2.609, 7.785, 8.472], [8.333, 5.57, 12.272], [5.663, 5.964, 8.689], [4.306, 8.141, 6.524], [8.296, 1.01, 6.36], [8.023, 7.329, 16.968], [7.562, 0.379, 11.667], [8.242, 5.737, 7.684], [5.286, 4.387, 8.622], [2.0, 4.738, 16.946], [10.488, 8.053, 6.638], [6.395, 3.799, 7.613], [1.823, 2.39, 13.002], [2.153, 3.563, 5.904], [5.172, 3.996, 10.209], [1.451, 8.419, 10.515], [1.644, 3.792, 12.234], [8.825, 5.439, 6.197], [10.46, 8.188, 9.878], [3.838, 4.085, 7.96], [4.241, 1.142, 10.109], [4.558, 8.463, 13.657], [0.274, 1.742, 6.193], [8.118, 9.571, 12.457], [6.265, 9.159, 16.016], [6.728, 1.001, 6.69], [0.624, 3.317, 6.438], [7.444, 3.264, 15.864], [7.695, 6.711, 10.028], [8.658, 1.2, 10.803], [6.477, 1.127, 8.318], [5.466, 0.416, 9.42], [0.912, 5.737, 16.286], [9.461, 9.398, 10.14], [4.85, 2.791, 12.492], [6.797, 8.0, 7.708], [0.674, 4.443, 9.482], [1.538, 8.068, 6.12], [9.853, 0.628, 8.388], [2.889, 5.972, 6.448], [6.051, 10.086, 6.266], [2.456, 7.195, 9.958], [0.79, 0.742, 10.575], [4.785, 4.361, 5.544], [6.983, 1.342, 12.83], [3.092, 4.555, 12.013], [5.694, 1.955, 13.576], [9.866, 0.47, 9.97], [9.567, 6.902, 5.9], [9.618, 4.783, 9.897], [7.648, 8.352, 15.781], [8.923, 5.894, 10.838], [9.976, 4.324, 5.868], [4.895, 9.647, 8.588], [7.15, 6.618, 8.501], [6.222, 2.207, 5.706], [3.565, 7.195, 11.109], [1.624, 5.781, 9.667], [7.487, 4.775, 5.434], [0.604, 3.731, 7.992], [3.409, 4.463, 6.426], [5.507, 8.925, 7.27], [6.265, 3.812, 5.993], [4.687, 4.243, 11.759], [7.755, 7.584, 14.324], [0.049, 7.833, 8.289], [1.167, 3.471, 10.692], [2.859, 7.511, 6.888], [9.992, 7.086, 10.975], [9.984, 9.557, 6.288], [6.393, 10.293, 10.68], [9.77, 0.587, 6.781], [8.92, 3.476, 22.552], [1.927, 8.727, 22.558], [7.17, 10.141, 23.037], [3.67, 1.081, 24.566], [5.514, 4.471, 18.688], [3.682, 0.283, 19.049], [1.697, 3.469, 20.36], [5.422, 2.228, 24.14], [1.943, 4.42, 18.588], [3.624, 4.384, 20.689], [3.675, 8.772, 24.517], [0.409, 0.588, 19.166], [6.971, 2.23, 16.996], [1.923, 6.005, 22.749], [7.173, 6.332, 24.561], [2.761, 8.583, 15.582], [7.172, 4.891, 23.035], [1.922, 3.477, 22.554], [10.256, 2.394, 19.725], [5.425, 3.474, 22.553], [3.671, 10.14, 23.04], [3.793, 7.207, 20.699], [8.922, 8.725, 22.555], [5.624, 8.308, 20.376], [0.173, 6.332, 24.563], [5.42, 0.754, 22.751], [7.172, 1.082, 24.561], [7.375, 2.32, 20.163], [7.133, 5.956, 18.229], [2.269, 7.15, 18.65], [8.921, 2.229, 24.136], [3.673, 3.523, 24.511], [4.682, 0.826, 14.164], [1.924, 7.476, 24.141], [1.922, 0.755, 22.75], [0.171, 1.083, 24.564], [3.674, 6.33, 24.562], [0.499, 10.479, 13.745], [0.192, 7.465, 20.321], [2.211, 1.639, 19.668], [0.172, 10.142, 23.039], [3.672, 4.891, 23.035], [9.065, 8.541, 20.483], [0.242, 10.012, 20.944], [5.652, 3.382, 20.42], [3.753, 5.892, 19.068], [9.31, 9.732, 18.836], [4.889, 1.92, 19.158], [8.932, 9.405, 15.623], [5.423, 7.477, 24.137], [1.922, 2.228, 24.139], [0.171, 8.773, 24.514], [4.424, 9.674, 15.387], [3.642, 9.845, 20.874], [7.184, 9.745, 20.89], [8.922, 0.752, 22.749], [2.017, 8.293, 20.46], [5.42, 8.726, 22.552], [9.634, 9.143, 13.768], [7.506, 7.373, 19.862], [5.423, 6.003, 22.746], [0.174, 4.624, 20.957], [7.169, 8.774, 24.511], [5.365, 6.996, 18.683], [7.172, 3.525, 24.513], [5.339, 9.614, 18.907], [0.169, 3.524, 24.51], [0.172, 4.892, 23.036], [8.923, 7.477, 24.14], [8.923, 6.004, 22.749], [1.926, 9.641, 18.855], [8.865, 3.77, 20.375], [0.45, 0.625, 17.146], [2.124, 3.294, 16.197], [0.892, 8.273, 17.028], [3.547, 5.302, 16.921], [2.634, 6.878, 13.57], [0.542, 1.802, 15.268], [0.812, 4.866, 13.11], [7.077, 4.747, 20.954], [3.933, 0.511, 16.934], [8.92, 3.09, 15.217], [2.657, 0.543, 11.74], [0.268, 7.565, 14.073], [5.388, 5.444, 12.543], [6.243, 7.572, 12.213], [4.559, 2.962, 16.95], [6.197, 2.973, 14.748], [8.644, 4.856, 18.768], [7.208, 4.808, 16.305], [9.352, 5.522, 14.508], [7.244, 0.493, 18.618]]}, "structure_after_r2SCAN": {"cell_angstrom": [10.5, 10.5, 30.0], "elements": "O O O O O O Si O Si Si Si O O O O O Si Si Si O O O O O O Si Si Si O O O Si O O O O Si O O O O Si O O O O Si Si O O Si Si O O Si O O O O O Si Si Si Si O O O Si O O O Si O O Hf O O Hf Hf Hf O O O Hf O O O O Hf O O O Hf O O Hf O O O O Hf O Hf O O Hf O O O O O O Hf Hf Hf O Hf Hf O O O Hf Hf O Hf O O O Hf O Hf O O O O O O O O Hf Hf O O Hf O O Ac O Ac Pm O O O O Ac O O Ac Pm O O O Ac Ac", "tags": "01000110010010111010110110011101111010000110111101110000110000011010101022221112112112212212212122211122122221112211111112221112121121212122221111111111111111111111", "positions_angstrom": [[2.609, 7.785, 8.472], [8.254, 5.349, 12.12], [5.663, 5.964, 8.689], [4.306, 8.141, 6.524], [8.296, 1.01, 6.36], [8.257, 6.94, 16.593], [7.729, 0.223, 11.563], [8.242, 5.737, 7.684], [5.286, 4.387, 8.622], [2.324, 4.227, 16.52], [10.488, 8.053, 6.638], [6.395, 3.799, 7.613], [1.842, 2.134, 12.861], [2.153, 3.563, 5.904], [5.268, 3.966, 10.188], [1.534, 8.215, 10.585], [1.661, 3.524, 12.087], [8.825, 5.439, 6.197], [10.541, 8.096, 9.904], [3.838, 4.085, 7.96], [4.401, 1.046, 10.249], [4.399, 8.514, 13.226], [0.274, 1.742, 6.193], [8.193, 9.401, 12.37], [6.322, 8.695, 15.672], [6.728, 1.001, 6.69], [0.624, 3.317, 6.438], [7.643, 2.875, 15.551], [7.731, 6.729, 9.993], [8.89, 1.116, 10.861], [6.477, 1.127, 8.318], [5.558, 0.358, 9.44], [1.235, 5.244, 15.899], [9.634, 9.36, 10.17], [4.886, 2.669, 12.405], [6.797, 8.0, 7.708], [0.661, 4.387, 9.464], [1.538, 8.068, 6.12], [9.853, 0.628, 8.388], [2.889, 5.972, 6.448], [6.051, 10.086, 6.266], [2.535, 7.053, 9.906], [1.059, 0.613, 10.393], [4.785, 4.361, 5.544], [7.032, 1.181, 12.654], [3.079, 4.315, 11.811], [5.731, 1.747, 13.39], [10.07, 0.424, 9.956], [9.567, 6.902, 5.9], [9.612, 4.781, 9.791], [7.769, 8.005, 15.471], [8.916, 5.824, 10.781], [9.976, 4.324, 5.868], [4.895, 9.647, 8.588], [7.15, 6.618, 8.501], [6.222, 2.207, 5.706], [3.745, 6.955, 10.909], [1.636, 5.696, 9.609], [7.487, 4.775, 5.434], [0.604, 3.731, 7.992], [3.409, 4.463, 6.426], [5.507, 8.925, 7.27], [6.265, 3.812, 5.993], [4.695, 4.116, 11.718], [7.9, 7.3, 14.009], [0.049, 7.833, 8.289], [1.069, 3.316, 10.585], [2.859, 7.511, 6.888], [9.98, 7.022, 11.004], [9.984, 9.557, 6.288], [6.619, 10.147, 10.507], [9.77, 0.587, 6.781], [9.259, 2.909, 22.078], [2.266, 8.16, 22.085], [7.509, 9.574, 22.563], [4.009, 0.514, 24.092], [5.823, 3.977, 18.24], [3.985, -0.2, 18.644], [2.028, 2.957, 19.914], [5.761, 1.661, 23.666], [2.316, 3.916, 18.164], [3.96, 3.873, 20.263], [4.015, 8.206, 24.043], [0.74, 0.106, 18.718], [7.165, 1.841, 16.668], [2.262, 5.438, 22.275], [7.512, 5.765, 24.087], [2.998, 8.081, 15.442], [7.511, 4.324, 22.562], [2.262, 2.911, 22.081], [10.612, 1.925, 19.268], [5.764, 2.907, 22.079], [4.011, 9.573, 22.566], [4.127, 6.673, 20.262], [9.261, 8.158, 22.081], [5.928, 7.814, 19.906], [0.513, 5.765, 24.09], [5.76, 0.187, 22.278], [7.512, 0.516, 24.088], [7.723, 1.839, 19.681], [7.434, 5.464, 17.849], [2.622, 6.638, 18.219], [9.26, 1.662, 23.663], [4.012, 2.956, 24.037], [4.734, 0.635, 14.003], [2.263, 6.91, 23.667], [2.262, 0.188, 22.277], [0.511, 0.516, 24.09], [4.013, 5.763, 24.088], [0.645, 10.164, 13.537], [0.498, 6.99, 19.666], [2.525, 1.117, 19.305], [0.511, 9.575, 22.566], [4.012, 4.324, 22.561], [9.382, 8.045, 20.011], [0.561, 9.468, 20.496], [5.998, 2.872, 19.948], [4.086, 5.384, 18.623], [9.646, 9.225, 18.382], [5.186, 1.427, 18.756], [8.944, 9.178, 15.379], [5.762, 6.91, 23.663], [2.261, 1.661, 23.665], [0.51, 8.206, 24.041], [4.499, 9.318, 15.119], [3.98, 9.281, 20.433], [7.511, 9.233, 20.423], [9.261, 0.185, 22.275], [2.352, 7.77, 19.974], [5.76, 8.159, 22.078], [9.751, 8.847, 13.572], [7.82, 6.865, 19.444], [5.762, 5.436, 22.273], [0.514, 4.133, 20.5], [7.509, 8.207, 24.038], [5.68, 6.516, 18.23], [7.511, 2.958, 24.039], [5.631, 9.124, 18.45], [0.508, 2.958, 24.036], [0.511, 4.326, 22.563], [9.262, 6.91, 23.666], [9.262, 5.437, 22.275], [2.241, 9.149, 18.412], [9.213, 3.283, 19.883], [0.69, 0.227, 16.745], [2.389, 2.761, 15.822], [0.953, 7.711, 16.77], [3.879, 4.756, 16.446], [2.756, 6.469, 13.507], [0.665, 1.506, 14.938], [0.868, 4.624, 12.956], [7.421, 4.252, 20.475], [4.108, 0.172, 16.609], [9.094, 2.645, 14.873], [2.802, 0.138, 11.777], [0.37, 7.295, 14.073], [5.227, 5.337, 12.615], [6.22, 7.431, 12.05], [4.785, 2.452, 16.584], [6.282, 2.732, 14.569], [9.025, 4.397, 18.298], [7.533, 4.438, 15.971], [9.425, 5.218, 14.306], [7.559, -0.004, 18.125]]}, "notes_on_the_results": {"known_limit": "Where our DFT code holds a lanthanide's 4f shell in the core, it uses pslibrary's PAW files with an added f projector. That projector was set by agreement with VASP, so a repeat in VASP isn't wholly independent. "}, "run_times": ["melt and quench of 2 cells with the learned potential PET-MAD, 64 runs (164 atoms): 2,032 to 6,404 s each on 4 vCPUs (AMD EPYC, Intel Xeon).", "r²SCAN relaxation in our DFT code, 127 runs (164 atoms): 385 to 2,608 s each on 16 vCPUs (AMD EPYC, Intel Xeon).", "HSE06 single point in our DFT code, 4 runs (164 atoms): 927 to 1,540 s each on 16 vCPUs (AMD EPYC)."]}